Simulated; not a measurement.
{"material": "amorphous Ge₂₅Se₄₆S₂₉", "family": "infrared chalcogenide glasses", "design": {"base": "Se", "second": "S", "second_percent": 29, "third": "Ge", "third_percent": 25, "fourth": null, "fourth_percent": 0}, "nominal_atomic_percent": {"Ge": 25.0, "S": 29.0, "Se": 46.0}, "method": "One cell of this glass, which learned potentials quenched from the melt and DFT then relaxed. One cell's values scatter about the glass's. The melts were cooled under a load, which was chosen to bring six trial glasses near their measured densities. So fast a quench leaves more disorder than a real glass has, and the composition may really crystallise or unmix. VASP then calculated the cells in r²SCAN+rVV10 at one k-point, without spin. A cell counts as relaxed if no force is over 0.15 eV/Å. A learned potential proposes how the ions follow a strain or a field, and directions in which it slides are pinned. That can leave one cell's modulus a fifth too high. The moduli are Voigt's averages, an upper bound. Neighbours are counted within 0.4 Å of the sum of their covalent radii but not across four-membered rings, and their means are over the atoms. The mean bond length averages each kind of bond's median. The formation energy is from the elements' crystals and molecules, whose runs had their own cutoff and k-meshes, with no correction. The electrons' responses are plain r²SCAN's. The spectrum is of independent electrons on a finer mesh, with the empty bands raised by HSE06's shift. Tauc's line is fitted where α is 100,000 to 400,000 per cm. The index is at 1550 nm, from that spectrum alone. The index leaves out the defects' absorption, below the Tauc gap or under 0.25 eV in r²SCAN. A nearly gapless cell's index can be a fifth from the others'.", "check_against_measurements": {"summary": "Against measurements on chalcogenide films and glasses, this method's mean error, and its root-mean-square error in a change, were: density 3% low and 4% (32 cases, and 1 with no value); Young's modulus 14% low and 20% (32 cases); index 7% high and 11% (18 cases); dielectric constant κ 4% high and 24% (8 cases, and 2 with no value); Tauc gap 22% low and 29% (27 cases). Over amorphous materials of all sorts, they were 1% high and 2% for 50 bond lengths, and 1% high and 13% for 53 coordination numbers. Between like materials the Tauc gap did no better than predicting no change. There were too few cases to judge dielectric constant κ. No formation energy or thermal conductivity was compared.", "properties": {"density": {"bar": "met", "least_change_taken_as_resolved": "10%"}, "Young's modulus": {"bar": "missed, with an error in a change of 20%, against a bar of 13% and 44% for predicting no change", "least_change_taken_as_resolved": "22%"}, "refractive index": {"bar": "missed, with an error in a change of 11%, against a bar of 3.5% and 22% for predicting no change", "least_change_taken_as_resolved": "13%"}, "mean bond length": {"bar": "missed, with an error in a change of 2.7% among films, against a bar of 2% and 22% for predicting no change", "least_change_taken_as_resolved": "4%"}, "mean coordination number": {"bar": "missed, with an error in a change of 13% (15% among films), against a bar of 10% and 69% for predicting no change", "least_change_taken_as_resolved": "17%"}}, "failed": {"Tauc gap, between like materials": "an error in a change of 29%, against a bar of 9% and 24% for predicting no change"}}, "atoms_in_the_cell": {"Ge": 25, "S": 29, "Se": 46}, "density_g_per_cm3": 3.523, "youngs_modulus_gpa": 16.441, "mean_coordination": 2.5, "mean_bond_length_angstrom": 2.307, "formation_energy_ev_per_atom": -0.145, "static_dielectric_constant": 7.072, "refractive_index": 2.301, "tauc_gap_ev": 1.726, "bulk_modulus_gpa": 10.172, "shear_modulus_gpa": 6.68, "electronic_dielectric_constant": 5.36, "hse06_gap_between_levels_at_gamma_ev": 1.335, "failures": [], "structure_from_the_learned_potential": {"cubic_cell_side_angstrom": 14.328, "positions_angstrom": {"Ge": [[3.057, 13.913, 11.084], [11.179, 9.752, 9.892], [2.144, 10.248, 11.623], [13.424, 0.326, 0.24], [5.565, 2.879, 1.615], [3.168, 6.89, 4.205], [5.329, 1.122, 12.892], [7.557, 10.488, 0.447], [2.883, 4.087, 3.273], [4.842, 9.496, 12.665], [1.857, 12.85, 5.284], [3.304, 9.955, 5.959], [4.771, 0.157, 3.853], [13.617, 11.033, 7.856], [10.83, 6.536, 5.731], [5.67, 9.52, 3.297], [7.931, 14.265, 5.017], [6.903, 4.547, 13.167], [1.496, 0.963, 3.099], [10.272, 12.205, 7.331], [5.016, 3.772, 9.777], [11.962, 2.13, 5.777], [14.081, 7.948, 9.554], [11.289, 1.442, 8.497], [10.771, 12.498, 14.071]], "S": [[1.899, 10.813, 4.447], [14.179, 1.075, 12.588], [6.519, 2.82, 7.044], [7.459, 6.328, 6.032], [11.321, 0.596, 4.265], [3.464, 0.025, 13.241], [10.234, 2.754, 7.06], [11.851, 7.631, 9.662], [4.518, 5.128, 4.366], [9.813, 12.008, 12.093], [0.605, 5.878, 9.238], [0.206, 13.901, 4.278], [2.176, 2.445, 4.585], [3.236, 14.108, 2.272], [9.906, 5.723, 3.834], [13.212, 1.204, 7.401], [13.956, 6.196, 0.355], [3.413, 3.346, 1.213], [11.18, 0.302, 0.285], [8.01, 8.363, 0.998], [12.769, 11.328, 9.866], [8.598, 3.393, 12.278], [3.985, 9.542, 10.577], [0.103, 9.008, 7.595], [14.074, 12.632, 0.921], [13.096, 8.621, 4.213], [2.978, 11.044, 7.959], [6.579, 13.28, 3.507], [6.46, 1.174, 0.455]], "Se": [[9.195, 11.941, 1.423], [5.577, 10.371, 5.514], [2.23, 5.759, 10.723], [8.204, 4.681, 4.762], [5.533, 11.089, 1.516], [13.02, 3.9, 4.644], [12.481, 6.225, 13.057], [9.341, 1.398, 3.721], [6.765, 0.602, 7.055], [12.917, 11.47, 13.756], [4.803, 3.495, 12.302], [5.076, 13.023, 10.203], [14.214, 8.332, 0.943], [0.316, 8.747, 11.717], [3.743, 8.395, 2.528], [6.581, 0.315, 11.054], [9.155, 6.431, 7.451], [6.92, 6.697, 12.258], [9.459, 10.197, 8.348], [1.334, 12.493, 7.69], [11.49, 2.296, 10.67], [3.774, 2.134, 8.55], [6.909, 10.654, 12.493], [3.0, 10.438, 13.81], [6.832, 4.826, 1.187], [10.044, 13.818, 9.02], [12.341, 11.972, 6.153], [12.887, 5.478, 6.353], [2.88, 7.69, 6.398], [10.478, 5.8, 14.219], [10.078, 3.522, 13.944], [2.134, 1.574, 10.119], [11.291, 8.84, 5.408], [5.834, 2.314, 3.886], [1.285, 5.815, 3.236], [10.458, 9.861, 12.155], [4.944, 7.288, 13.459], [7.836, 8.537, 3.196], [4.266, 6.018, 9.588], [3.847, 13.932, 5.975], [0.011, 2.044, 1.614], [7.272, 3.639, 8.957], [12.335, 8.989, 2.103], [1.262, 12.373, 11.01], [8.848, 12.129, 5.461], [12.672, 0.281, 11.214]]}}, "structure_relaxed_by_dft": {"cubic_cell_side_angstrom": 14.432, "positions_angstrom": {"Ge": [[2.981, 14.306, 10.994], [11.302, 9.897, 9.866], [2.284, 10.436, 11.64], [13.506, 0.262, 0.139], [5.589, 2.973, 1.707], [3.272, 6.844, 4.516], [5.278, 1.512, 12.964], [7.628, 10.482, 0.543], [2.877, 4.076, 3.45], [4.921, 9.538, 12.793], [1.883, 12.808, 5.188], [3.371, 10.021, 6.054], [4.81, 0.04, 3.707], [13.742, 11.1, 7.811], [10.835, 6.52, 5.698], [5.752, 9.535, 3.424], [7.953, 14.353, 4.94], [7.117, 4.659, 13.696], [1.52, 0.868, 3.014], [10.356, 12.301, 7.288], [4.447, 3.284, 9.845], [11.968, 2.095, 5.796], [14.219, 8.054, 9.62], [11.288, 1.416, 8.523], [10.839, 12.533, 14.146]], "S": [[1.938, 10.703, 4.48], [14.168, 1.012, 12.551], [6.328, 2.756, 6.913], [7.473, 6.191, 6.162], [11.359, 0.588, 4.219], [3.267, 0.579, 13.107], [10.197, 2.668, 7.046], [11.97, 7.768, 9.732], [4.475, 4.979, 4.73], [9.824, 12.101, 12.173], [0.55, 5.957, 9.46], [0.23, 13.841, 4.138], [2.089, 2.319, 4.585], [3.273, 14.204, 2.098], [9.856, 5.615, 3.893], [13.22, 1.16, 7.434], [14.37, 6.404, 0.462], [3.461, 3.61, 1.33], [11.256, 0.234, 0.263], [8.084, 8.369, 1.207], [12.899, 11.461, 9.826], [8.93, 3.613, 12.849], [4.137, 9.654, 10.666], [0.14, 9.069, 7.616], [14.178, 12.652, 0.74], [13.276, 8.709, 4.322], [2.991, 11.201, 8.005], [6.682, 13.34, 3.352], [6.316, 1.242, 0.493]], "Se": [[9.326, 11.936, 1.445], [5.633, 10.515, 5.579], [2.352, 6.015, 10.776], [8.24, 4.515, 4.995], [5.547, 11.015, 1.566], [13.054, 3.877, 4.699], [12.909, 6.437, 13.255], [9.392, 1.406, 3.692], [6.727, 0.526, 6.921], [12.956, 11.474, 13.738], [5.179, 3.85, 12.539], [5.055, 13.384, 10.307], [0.252, 8.524, 1.082], [0.397, 8.969, 11.72], [3.936, 8.205, 2.725], [6.569, 0.51, 11.237], [9.222, 6.526, 7.491], [7.215, 6.838, 12.734], [9.571, 10.297, 8.313], [1.332, 12.603, 7.628], [11.402, 2.232, 10.728], [3.236, 2.095, 8.029], [6.97, 10.73, 12.693], [3.055, 10.52, 13.878], [7.07, 4.815, 1.637], [10.08, 13.863, 9.018], [12.421, 12.022, 6.115], [12.876, 5.464, 6.39], [3.157, 7.759, 6.68], [10.885, 6.193, 14.428], [10.398, 3.904, 0.031], [1.715, 1.434, 9.681], [11.354, 8.823, 5.339], [5.763, 2.222, 3.938], [1.319, 5.862, 3.566], [10.507, 9.98, 12.114], [5.051, 7.333, 13.598], [7.988, 8.752, 3.376], [4.202, 5.717, 9.398], [3.91, 13.861, 5.814], [0.053, 1.954, 1.517], [6.811, 3.464, 8.898], [12.796, 9.272, 2.177], [1.371, 12.52, 10.996], [8.92, 12.224, 5.418], [12.582, 0.222, 11.268]]}}, "run_times": ["melt and quench on a learned NEP in LAMMPS, and an anneal on PET-MAD-S 1.6, 6 runs (100 atoms): 1,004 to 1,034 s each on 4 vCPUs (AMD EPYC).", "r²SCAN+rVV10 relaxation in VASP, 6 runs (100 atoms): 266 to 2,610 s each on 16 vCPUs (AMD EPYC, Intel Xeon).", "r²SCAN response to a field in VASP, 4 runs (100 atoms): 1,356 to 3,046 s each on 16 vCPUs (AMD EPYC, Intel Xeon).", "r²SCAN+rVV10 force constants in VASP, 4 runs (100 atoms): 561 to 1,032 s each on 16 vCPUs (AMD EPYC, Intel Xeon).", "r²SCAN+rVV10 elastic constants in VASP, 6 runs (100 atoms): 848 to 1,541 s each on 16 vCPUs (AMD EPYC, Intel Xeon).", "HSE06 levels in VASP, 4 runs (100 atoms): 138 to 234 s each on 16 vCPUs (AMD EPYC, Intel Xeon).", "r²SCAN optical spectrum in VASP, 4 runs (100 atoms): 399 to 1,259 s each on 16 vCPUs (AMD EPYC, Intel Xeon)."]}